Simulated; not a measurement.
{"formula": "K7(P6O18)(NO3)·H2O", "space_group": "P1", "property": "spontaneous polarisation and its reversal", "method": {"name": "r²SCAN, by the Berry phase along a path from a relaxed non-polar structure, at 0 K", "program": "The DFT code, with our own scripts for that structure, the path, the branch and the barrier", "known_error": "No measurement tests this route's polarisation, but those of 22 ferroelectric phases were typically 28% from the measured ones in our tests."}, "notes": ["The polarisation by this route is the change from the reference, a non-polar structure halfway to the reversed crystal, on the one branch that the Berry phase follows over 7 points of a path from there to the crystal, which are interpolated and not relaxed. It is the charge that this route carries, and one that moves other atoms, or turns whole molecules, can give another size or the opposite sign.", "Protons move on this route. One that turns whole molecules or groups right over isn't tried, and may be far easier, with a polarisation of another size or the opposite sign.", "The components add as vectors along the cell's oblique axes, and so aren't projections.", "The reference was relaxed with its symmetry held, and is given with its own axes, origin and order of sites.", "The ideal field comes from the path's steepest slope of the energy against the polarisation, with the whole crystal turning over at once. Real crystals switch at far lower fields, by moving the walls between domains, if they don't break down first.", "References were sought only in the crystal's primitive cell. An antipolar order that needs a larger cell wasn't tried, and could lie far lower, even below the crystal.", "The remaining notes are on the crystal's structure and ground state.", "The gap in r²SCAN is typically 20 to 30% too narrow, by our tests."], "caution": "Some of these results are doubtful; see the notes after them.", "structure": {"cell": {"a": 6.528, "b": 9.693, "c": 9.736, "alpha": 75.78, "beta": 73.18, "gamma": 73.64}, "sites": [["K", "1a", 0, 0, 0], ["K", "1a", 0.0392, 0.605, 0.3833], ["K", "1a", 0.5325, 0.2915, 0.2764], ["K", "1a", 0.5677, 0.9016, 0.6722], ["K", "1a", 0.6001, 0.7415, 0.1142], ["K", "1a", 0.7806, 0.4559, 0.8372], ["K", "1a", 0.9422, 0.1798, 0.5723], ["P", "1a", 0.1019, 0.3104, 0.1317], ["P", "1a", 0.1059, 0.754, 0.744], ["P", "1a", 0.2102, 0.5918, 0.0165], ["P", "1a", 0.349, 0.3139, 0.651], ["P", "1a", 0.4636, 0.1523, 0.9228], ["P", "1a", 0.4681, 0.5939, 0.5358], ["N", "1a", 0.1107, 0.9456, 0.3624], ["H", "1a", 0.5111, 0.9724, 0.2898], ["H", "1a", 0.7475, 0.9447, 0.3117], ["O", "1a", 0.0385, 0.7038, 0.0924], ["O", "1a", 0.0936, 0.3362, 0.2779], ["O", "1a", 0.0982, 0.4627, 0.0163], ["O", "1a", 0.1258, 0.9073, 0.723], ["O", "1a", 0.134, 0.3806, 0.6115], ["O", "1a", 0.1745, 0.8724, 0.2633], ["O", "1a", 0.2235, 0.6891, 0.5945], ["O", "1a", 0.2382, 1.0031, 0.3915], ["O", "1a", 0.2734, 0.6533, 0.8442], ["O", "1a", 0.2939, 0.2504, 0.8229], ["O", "1a", 0.3473, 0.2165, 0.0721], ["O", "1a", 0.4222, 0.5304, 0.0616], ["O", "1a", 0.4473, 0.998, 0.9448], ["O", "1a", 0.4712, 0.439, 0.648], ["O", "1a", 0.4774, 0.5711, 0.3882], ["O", "1a", 0.5105, 0.2001, 0.5711], ["O", "1a", 0.6358, 0.6553, 0.5612], ["O", "1a", 0.6656, 0.9614, 0.2379], ["O", "1a", 0.6817, 0.1904, 0.8639], ["O", "1a", 0.8861, 0.7182, 0.8002], ["O", "1a", 0.9134, 0.9631, 0.435], ["O", "1a", 0.9356, 0.2458, 0.1094]], "relaxed_in": "r²SCAN", "starting_structure": "a measured one from the Crystallography Open Database"}, "values": {"spontaneous_polarisation_μC_per_cm2": null, "switching_barrier_upper_bound_meV_per_atom": 249, "polar_well_depth_upper_bound_meV_per_atom": 118, "ideal_switching_field_upper_bound_MV_per_cm": 503, "polarisation_by_this_route_μC_per_cm2": 16.0, "its_components_along_the_axes_μC_per_cm2": {"a": -16.4, "b": 0.3, "c": 1.6}, "quanta_between_branches_μC_per_cm2": {"a": 18.8, "b": 27.9, "c": 28.0}, "shifts_along_the_polarisation_Å": {"K1": -0.22, "K2": 0.04, "K3": -0.13, "K4": 0.13, "K5": 0.32, "K6": -0.04, "K7": -0.33, "P1": -0.09, "P2": 0.11, "P3": 0.15, "P4": -0.2, "P5": -0.22, "P6": -0.02, "N": 1.04, "H1": 1.05, "H2": 0.96, "O1": 0.24, "O2": -0.08, "O3": 0.14, "O4": 0.03, "O5": -0.14, "O6": 0.67, "O7": 0.17, "O8": 0.33, "O9": 0.1, "O10": -0.19, "O11": -0.28, "O12": 0.09, "O13": -0.16, "O14": -0.24, "O15": -0.04, "O16": -0.21, "O17": -0.01, "O18": -0.24, "O19": -0.28, "O20": 0.18, "O21": 0.01, "O22": -0.11}, "reference_band_gap_eV": 1.37, "reference_energy_above_the_crystal_meV_per_atom": 118, "reference_structure": {"space_group": "P-1", "cell": {"a": 6.802, "b": 9.333, "c": 9.621, "alpha": 75.37, "beta": 72.59, "gamma": 74.7}, "sites": [["K", "1a", 0, 0, 0], ["K", "2i", 0.1152, 0.7335, 0.732], ["K", "2i", 0.1848, 0.5603, 0.1658], ["K", "2i", 0.2547, 0.1787, 0.5671], ["P", "2i", 0.3103, 0.8642, 0.2963], ["P", "2i", 0.3429, 0.3151, 0.9055], ["P", "2i", 0.4547, 0.1481, 0.181], ["N", "1h", 0.5, 0.5, 0.5], ["H", "2i", 0.085, 0.5504, 0.5194], ["O", "2i", 0.136, 0.8159, 0.2687], ["O", "2i", 0.1389, 0.2641, 0.9641], ["O", "2i", 0.1429, 0.4982, 0.6031], ["O", "2i", 0.2947, 0.2567, 0.2681], ["O", "2i", 0.3039, 0.8841, 0.4463], ["O", "2i", 0.3389, 0.919, 0.7817], ["O", "2i", 0.3432, 0.0166, 0.1761], ["O", "2i", 0.3469, 0.4781, 0.8818], ["O", "2i", 0.4692, 0.2531, 0.7532], ["O", "2i", 0.4944, 0.7775, 0.9926], ["O", "2i", 0.4987, 0.5702, 0.5809]]}}, "ground_state": {"method": "r²SCAN", "program": "dft", "energy_above_hull_meV_per_atom": 12, "magnetic_order": "none"}, "notes_on_the_results": {"notes": ["The polarisation is given as this route's and not as the crystal's, since the route breaks covalent bonds of N and O, and so doesn't show that a field could reverse the crystal.", "The shifts of the crystal's sites run from the reference to the crystal, and are measured from the mean of the O atoms. The largest shift in any direction is 1.24 Å, of H.", "The path has a hump, 50% of the way from the crystal to the reference. It may be far smaller or absent on a better path, and another route could be easier. Without the hump, the barrier would be the reference's own height.", "The path has a gap at every point that was calculated.", "The search went on to far references, which take a large shear, or a shift of over 1.2 Å for some atom or 0.56 Å as a root mean square, but any that DFT was given couldn't be relaxed, or changed too far as it relaxed."]}, "run_times": {"this_property": ["r²SCAN relaxation, 3 runs (38 atoms): from 17 s (24 k-points, 2 steps) to 97 s (16 k-points, 38 steps) on 16 vCPUs, summing to 2.5 min.", "r²SCAN single point, 2 runs (38 atoms): 28 s (72 k-points) and 29 s (80 k-points) on 16 vCPUs.", "r²SCAN single point with band energies, 2 runs (38 atoms, 18 k-points): 25 s (bands at 77 k-points) and 26 s (bands at 94 k-points) on 16 vCPUs (AMD EPYC).", "r²SCAN single point with Berry-phase polarisation, 7 runs (38 atoms, 45 k-points): 15 to 27 s each on 16 vCPUs, summing to 2.6 min.", "r²SCAN relaxation, unconverged (38 atoms, 18 k-points, 30 steps): 1.8 min on 16 vCPUs (Intel Xeon).", "Together these used 2.3 vCPU-hours."]}}